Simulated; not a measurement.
{"material": "amorphous SiO₂/largely crystalline HfO₂ with an oxide layer of 50% Ag and 50% Lu, at 10.9×10¹⁴ cations/cm²", "family": "thinner and thicker dipole layers between amorphous silica and largely crystalline hafnia", "design": {"dopant": "Lu", "codopant": "Ag", "share": 50, "cations": 12}, "added_cations_1e14_per_cm2": {"Ag": 5.44, "Lu": 5.44}, "method": "Learned potentials made this structure. NEP89 quenched the two films, and PET-MAD relaxed them, and then, with every mass set to 25 u, melted the middle of the stack at 5000 K, held it at 3200 K for 4.5 ps, cooled it to 1400 K in 9 ps and then to 100 K, and relaxed it. r²SCAN at 500 eV (PAW, Γ point, dipole correction) then relaxed it for up to 12 steps, towards 0.12 eV/Å. Atoms tagged 0 stayed where the potentials put them, and those tagged 2 moved as one body. The undoped stacks' and crystalline oxides' values were calculated beforehand in the DFT code, with the same PAW files. A threshold shift is the vacuum step of a blank, which is the same stack with a layer of HfO₂, less this stack's. The blank's layer has as many cations as this one. What HSE06 adds to the blank is taken from a blank with eight. No cell was tested for whether bonds still join the silica to the hafnia.", "check_against_measurements": "At this dose the method failed its check. With La, Al and Y, mean shifts from the blank were 0.37 V off, where predicting no shift gives 0.29, though the three came out in the measured order. From the stack with no layer, which wasn't the check's zero, they were 0.20 V off. The measured values were interpolated or scaled from other doses, and the other elements and quantities are unchecked at this one. No measured shift was compared for Ag. No measured shift was compared for Lu.", "limits": "There is no silicon channel, gate metal or fixed charge, and the layer was put at the interface by hand. The potentials have no explicit long-range electrostatics. PET-MAD's energies favour large dipoles more than r²SCAN's do, so it probably exaggerates differences between layers. The slab's free faces can set its gap. The melt's height is fixed by an assumed volume for each oxide, which the added thickness mostly repeats.", "note": "This is one small glass. Its step scatters from glass to glass by 0.6 to 1.2 V, depending on the layer, so only the mean of many is a prediction. A state's shares are as the DFT code divides it among the atoms, and another division would give other shares.", "zero_of_the_shifts": "The blank only adds HfO₂ to HfO₂, which should shift nothing, yet its vacuum step lies 0.41 ± 0.05 V from that of the stack with no layer, for an unknown cause. So the zero of these shifts is unsure by about that much, and those from the blank were mostly more negative than the measured ones.", "threshold_shift_of_all_cells_V": {"mean": -1.001, "standard_error": 0.092, "cells": 122, "mean_from_the_stack_with_no_layer": -0.573}, "r2SCAN": {"vacuum_step_hafnia_less_silica_eV": -1.306, "slab_gap_eV": 2.367, "highest_filled_state_shares": {"Si": 0.01, "O": 0.43, "Hf": 0.02, "Ag": 0.53, "Lu": 0.01}, "lowest_empty_state_shares": {"Si": 0.05, "O": 0.42, "Hf": 0.04, "Ag": 0.46, "Lu": 0.03}, "threshold_shift_V": -0.491, "largest_force_left_eV_per_angstrom": 0.11, "dopants": {"Ag": {"effective_coordination_number": 2.55, "oxygen_bond_angstrom": 2.234, "share_of_its_oxygens_on_Si": 0.62, "share_of_its_oxygens_on_Hf": 0.46}, "Lu": {"effective_coordination_number": 5.1, "oxygen_bond_angstrom": 2.21, "share_of_its_oxygens_on_Si": 0.47, "share_of_its_oxygens_on_Hf": 0.63}}, "Si_O_Si_bridges": 40, "oxygens_on_one_Si": 16, "O_O_bonds": 0}, "structure_from_the_learned_potentials": {"cell_angstrom": [10.5, 10.5, 30.0], "elements": "Si O Si O O O O Si Si Si O Si Si O O O O O Si O O O Si Si O O Si O O Si Si O Si O O O O O Si O O Si O O O O O Si Si O O O O Si Si O O O O O O Si Si O O O O Si O Si O O O Hf Hf O Hf Hf O Hf Hf O O O O O O O O O Hf Hf Hf O O O O O O O Hf Hf Hf Hf O O O O Hf O O O Hf O O Hf O O O O O Hf O O O O O Hf O O O O Hf O Hf Hf Hf Hf O O O O O Hf O Ag Lu O O O O Lu Ag Ag Ag Lu O O Ag O O O Lu Lu Lu Ag O O", "tags": "111110010000110110011101010101100001001110000101001011000001110010111011222111211211211111222111121211121212111112122212112122121112111112111221111111111111111111111111", "positions_angstrom": [[6.618, 5.956, 9.706], [2.004, 1.847, 20.042], [0.847, 3.436, 10.506], [6.103, 0.993, 16.41], [7.342, 0.372, 9.833], [4.228, 0.771, 5.95], [3.615, 0.023, 8.304], [0.544, 6.233, 10.026], [8.544, 1.323, 6.065], [1.654, 8.799, 6.57], [7.317, 7.693, 6.047], [6.32, 3.353, 6.102], [5.083, 10.273, 13.164], [6.747, 4.334, 9.722], [10.498, 6.438, 8.491], [4.084, 9.028, 13.361], [2.077, 8.618, 16.357], [3.289, 8.769, 6.401], [4.272, 9.977, 6.919], [7.533, 6.717, 10.778], [0.153, 0.24, 12.279], [8.449, 8.634, 12.4], [1.027, 1.058, 5.781], [5.682, 3.217, 9.169], [3.034, 5.487, 7.967], [5.619, 2.074, 10.296], [7.544, 6.204, 6.689], [10.252, 7.317, 10.949], [8.376, 9.32, 7.93], [6.357, 9.99, 15.844], [7.866, 5.427, 14.052], [3.107, 3.1, 7.076], [0.102, 6.146, 6.911], [7.594, 2.522, 5.517], [7.888, 10.376, 5.65], [7.338, 1.559, 12.356], [9.104, 5.886, 6.382], [1.35, 9.315, 8.111], [1.973, 7.017, 16.131], [9.824, 10.352, 9.739], [0.047, 4.847, 10.687], [2.081, 4.222, 7.611], [1.308, 1.248, 7.386], [0.946, 4.78, 6.604], [2.177, 1.953, 5.003], [6.435, 10.116, 14.159], [8.712, 1.345, 7.71], [6.53, 0.967, 11.08], [7.343, 9.203, 6.65], [6.665, 4.953, 6.109], [8.908, 6.04, 12.856], [1.139, 9.95, 5.523], [5.605, 10.249, 11.62], [3.67, 5.525, 9.437], [8.544, 0.18, 8.834], [5.803, 9.532, 7.042], [6.145, 2.661, 7.58], [0.892, 7.412, 6.261], [7.179, 6.339, 8.268], [8.171, 3.842, 14.263], [1.466, 3.64, 8.997], [0.231, 0.708, 10.75], [2.012, 0.276, 8.498], [4.918, 3.121, 5.265], [1.869, 3.198, 11.722], [10.025, 1.533, 5.421], [1.736, 0.632, 10.051], [8.761, 7.256, 11.716], [4.242, 3.982, 9.479], [3.613, 2.255, 5.776], [5.002, 6.392, 9.819], [2.284, 6.164, 10.252], [2.067, 9.624, 23.148], [9.073, 7.953, 24.279], [0.334, 5.516, 22.67], [9.323, 7.357, 18.6], [9.171, 2.565, 22.065], [0.699, 10.43, 15.875], [9.082, 4.527, 23.176], [3.762, 5.529, 18.787], [5.512, 7.917, 20.522], [7.323, 6.708, 24.406], [5.403, 3.516, 15.725], [3.8, 1.319, 18.036], [5.571, 1.561, 23.853], [7.255, 8.912, 20.783], [5.439, 9.864, 19.22], [2.004, 3.355, 15.474], [1.838, 4.53, 18.919], [2.211, 7.121, 18.906], [3.814, 0.225, 23.686], [7.315, 0.225, 23.697], [5.57, 7.961, 24.272], [0.276, 9.048, 20.829], [3.814, 3.617, 21.619], [0.35, 1.086, 21.876], [0.323, 3.649, 21.624], [3.825, 9.147, 24.989], [5.713, 4.459, 18.742], [9.073, 1.557, 23.869], [0.264, 0.404, 19.793], [3.576, 4.556, 15.51], [3.836, 0.473, 19.952], [3.834, 5.52, 22.669], [5.013, 7.214, 18.718], [2.072, 1.561, 23.851], [7.405, 6.077, 20.618], [2.062, 7.054, 22.472], [9.038, 8.003, 20.457], [3.772, 1.128, 21.902], [7.326, 1.051, 21.846], [3.862, 8.942, 21.018], [2.054, 2.641, 22.042], [5.584, 4.533, 23.166], [0.27, 6.391, 20.704], [0.312, 0.223, 23.696], [5.564, 7.053, 22.466], [3.823, 6.706, 24.409], [3.966, 3.957, 13.617], [0.319, 9.143, 24.997], [5.174, 8.988, 16.193], [7.331, 0.54, 19.854], [7.313, 9.146, 24.997], [9.14, 1.816, 20.165], [2.082, 4.531, 23.167], [0.324, 6.702, 24.415], [7.353, 3.592, 21.46], [7.338, 5.517, 22.668], [0.61, 0.887, 17.759], [2.223, 9.8, 19.342], [8.986, 9.952, 19.306], [5.572, 9.626, 23.137], [5.406, 2.535, 17.53], [8.115, 6.332, 15.341], [0.299, 5.816, 18.74], [7.528, 4.239, 19.482], [5.507, 2.609, 22.064], [2.069, 7.956, 24.277], [3.714, 3.847, 17.47], [3.888, 6.167, 20.75], [2.054, 0.626, 14.756], [9.076, 7.05, 22.471], [9.067, 9.62, 23.151], [2.048, 8.061, 20.631], [5.498, 1.816, 20.166], [1.871, 9.296, 13.126], [6.089, 3.101, 13.714], [10.249, 2.251, 10.527], [3.367, 6.325, 16.796], [7.826, 9.472, 16.235], [9.756, 1.107, 15.097], [2.604, 2.229, 13.502], [2.992, 5.505, 12.357], [8.597, 1.772, 16.798], [0.392, 6.104, 13.689], [3.874, 8.731, 17.697], [0.565, 6.451, 16.736], [2.247, 6.28, 14.679], [5.168, 7.18, 13.444], [6.338, 5.372, 13.467], [10.177, 8.943, 14.969], [9.257, 4.57, 18.63], [2.026, 2.588, 17.957], [8.81, 10.346, 13.564], [9.043, 7.783, 16.423], [10.259, 3.45, 14.946], [4.558, 1.312, 13.42], [7.275, 2.3, 18.468]]}, "structure_after_r2SCAN": {"cell_angstrom": [10.5, 10.5, 30.0], "elements": "Si O Si O O O O Si Si Si O Si Si O O O O O Si O O O Si Si O O Si O O Si Si O Si O O O O O Si O O Si O O O O O Si Si O O O O Si Si O O O O O O Si Si O O O O Si O Si O O O Hf Hf O Hf Hf O Hf Hf O O O O O O O O O Hf Hf Hf O O O O O O O Hf Hf Hf Hf O O O O Hf O O O Hf O O Hf O O O O O Hf O O O O O Hf O O O O Hf O Hf Hf Hf Hf O O O O O Hf O Ag Lu O O O O Lu Ag Ag Ag Lu O O Ag O O O Lu Lu Lu Ag O O", "tags": "111110010000110110011101010101100001001110000101001011000001110010111011222111211211211111222111121211121212111112122212112122121112111112111221111111111111111111111111", "positions_angstrom": [[6.6, 5.96, 9.696], [2.025, 1.957, 19.84], [0.807, 3.46, 10.483], [6.13, 1.125, 16.222], [7.319, 0.379, 9.79], [4.228, 0.771, 5.95], [3.615, 0.023, 8.304], [0.533, 6.259, 10.018], [8.544, 1.323, 6.065], [1.654, 8.799, 6.57], [7.317, 7.693, 6.047], [6.32, 3.353, 6.102], [5.065, 10.28, 13.086], [6.725, 4.337, 9.722], [10.498, 6.438, 8.491], [4.061, 9.037, 13.275], [2.014, 8.666, 16.148], [3.289, 8.769, 6.401], [4.272, 9.977, 6.919], [7.512, 6.733, 10.751], [0.158, 0.265, 12.245], [8.404, 8.713, 12.272], [1.027, 1.058, 5.781], [5.66, 3.229, 9.153], [3.034, 5.487, 7.967], [5.577, 2.073, 10.257], [7.544, 6.204, 6.689], [10.243, 7.356, 10.922], [8.376, 9.32, 7.93], [6.317, 10.088, 15.737], [7.816, 5.479, 13.953], [3.107, 3.1, 7.076], [0.102, 6.146, 6.911], [7.594, 2.522, 5.517], [7.888, 10.376, 5.65], [7.318, 1.573, 12.282], [9.104, 5.886, 6.382], [1.35, 9.315, 8.111], [1.954, 7.066, 15.904], [9.822, 10.356, 9.734], [0.026, 4.876, 10.682], [2.081, 4.222, 7.611], [1.308, 1.248, 7.386], [0.946, 4.78, 6.604], [2.177, 1.953, 5.003], [6.431, 10.132, 14.054], [8.712, 1.345, 7.71], [6.495, 0.967, 11.023], [7.343, 9.203, 6.65], [6.665, 4.953, 6.109], [8.888, 6.131, 12.82], [1.139, 9.95, 5.523], [5.576, 10.245, 11.542], [3.657, 5.537, 9.437], [8.544, 0.18, 8.834], [5.803, 9.532, 7.042], [6.145, 2.661, 7.58], [0.892, 7.412, 6.261], [7.179, 6.339, 8.268], [8.156, 3.901, 14.147], [1.444, 3.65, 8.987], [0.225, 0.738, 10.721], [2.012, 0.276, 8.498], [4.918, 3.121, 5.265], [1.833, 3.22, 11.685], [10.025, 1.533, 5.421], [1.732, 0.658, 10.041], [8.738, 7.312, 11.656], [4.224, 3.992, 9.482], [3.613, 2.255, 5.776], [4.99, 6.407, 9.798], [2.262, 6.2, 10.215], [2.081, 9.741, 22.926], [9.087, 8.069, 24.057], [0.348, 5.633, 22.448], [9.366, 7.485, 18.404], [9.19, 2.686, 21.852], [0.668, 10.481, 15.737], [9.097, 4.643, 22.954], [3.779, 5.649, 18.588], [5.53, 8.057, 20.307], [7.338, 6.824, 24.185], [5.436, 3.63, 15.587], [3.808, 1.406, 17.829], [5.585, 1.677, 23.631], [7.282, 9.023, 20.599], [5.49, 10.002, 19.07], [2.038, 3.405, 15.355], [1.84, 4.638, 18.697], [2.206, 7.236, 18.689], [3.828, 0.342, 23.464], [7.329, 0.341, 23.475], [5.585, 8.078, 24.05], [0.302, 9.173, 20.632], [3.828, 3.74, 21.398], [0.37, 1.21, 21.667], [0.34, 3.768, 21.41], [3.84, 9.264, 24.767], [5.742, 4.622, 18.526], [9.088, 1.673, 23.647], [0.271, 0.524, 19.598], [3.614, 4.633, 15.361], [3.852, 0.592, 19.747], [3.848, 5.636, 22.447], [4.992, 7.356, 18.512], [2.087, 1.677, 23.629], [7.425, 6.198, 20.406], [2.076, 7.17, 22.25], [9.062, 8.127, 20.257], [3.801, 1.253, 21.687], [7.309, 1.169, 21.623], [3.868, 9.064, 20.808], [2.071, 2.758, 21.828], [5.598, 4.65, 22.944], [0.289, 6.506, 20.492], [0.327, 0.339, 23.474], [5.578, 7.17, 22.244], [3.837, 6.822, 24.188], [3.989, 3.972, 13.489], [0.333, 9.259, 24.775], [5.065, 9.17, 16.055], [7.342, 0.637, 19.645], [7.327, 9.262, 24.775], [9.165, 1.933, 19.964], [2.097, 4.647, 22.945], [0.338, 6.818, 24.194], [7.37, 3.712, 21.243], [7.353, 5.634, 22.446], [0.619, 0.978, 17.578], [2.25, 9.9, 19.115], [8.998, 10.068, 19.123], [5.587, 9.742, 22.915], [5.42, 2.634, 17.384], [7.96, 6.376, 15.262], [0.313, 5.92, 18.529], [7.535, 4.372, 19.272], [5.524, 2.729, 21.844], [2.084, 8.073, 24.055], [3.746, 3.948, 17.314], [3.882, 6.29, 20.535], [2.052, 0.646, 14.652], [9.09, 7.166, 22.249], [9.081, 9.737, 22.929], [2.058, 8.169, 20.42], [5.484, 1.985, 19.916], [1.911, 9.39, 12.921], [6.095, 3.122, 13.596], [10.214, 2.271, 10.496], [3.352, 6.418, 16.597], [7.748, 9.516, 16.184], [9.756, 1.183, 14.95], [2.612, 2.256, 13.427], [3.066, 5.507, 12.222], [8.622, 1.943, 16.619], [0.424, 6.055, 13.479], [3.752, 8.83, 17.535], [0.551, 6.489, 16.506], [2.266, 6.321, 14.471], [5.158, 7.203, 13.295], [6.32, 5.404, 13.299], [10.089, 9.019, 14.837], [9.266, 4.692, 18.422], [2.036, 2.688, 17.73], [8.766, 10.385, 13.478], [8.989, 7.827, 16.259], [10.271, 3.508, 14.756], [4.553, 1.319, 13.339], [7.298, 2.422, 18.288]]}, "run_times": ["melt and quench of 2 cells with the learned potential PET-MAD, 64 runs (168 atoms): 2,308 to 5,326 s each on 4 vCPUs (AMD EPYC, Intel Xeon).", "r²SCAN relaxation, 125 runs (168 atoms): 147 to 1,434 s each on 16 vCPUs (AMD EPYC, Intel Xeon).", "HSE06 single point, 4 runs (168 atoms): 546 to 1,213 s each on 16 vCPUs (AMD EPYC, Intel Xeon)."]}